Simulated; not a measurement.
{"formula": "Ag3ZrCl7", "space_group": "Cm", "property": "band gap", "method": {"name": "HSE06, without phonons or spin–orbit coupling, but for the values that name the coupling", "program": "dft", "known_error": "In our tests on nine compounds of Cu with an early transition metal, HSE06 was usually too wide, by 0.3 eV on average, and in two such oxides of Ag it was within 0.25."}, "notes": ["HSE06's band edges were sought on its k-mesh, at points where the ground state's bands lie at or near their edges, and where its own levels pointed to a narrower gap. So a place that symmetry doesn't fix is usually taken from those bands, and is only rough.", "Coordinates of k are in the reciprocal axes of the conventional cell."], "caution": "The crystal's structure or ground state is in some doubt; see the notes after the results.", "values": {"band_gap_eV": 3.5, "gap_type": "indirect, but nearly direct", "valence_top_at": "near k = (0.48, 0, −0.07)", "conduction_bottom_at": "Γ", "least_direct_gap_eV": 3.51, "least_direct_gap_at": "Γ", "band_gap_with_spin_orbit_eV": 3.47}, "structure": {"cell": {"a": 13.196, "b": 7.222, "c": 7.892, "beta": 131.2}, "sites": [["Ag", "2a", 0, 0, 0], ["Ag", "4b", 0.0753, 0.2011, 0.6285], ["Zr", "2a", 0.6637, 0, 0.3327], ["Cl", "2a", 0.1713, 0, 0.9596], ["Cl", "2a", 0.7298, 0, 0.7267], ["Cl", "2a", 0.5845, 0, 0.963], ["Cl", "4b", 0.325, 0.2514, 0.4797], ["Cl", "4b", 0.4896, 0.24, 1.2297]], "relaxed_in": "r²SCAN+rVV10", "starting_structure": "a calculated one from the Alexandria database"}, "ground_state": {"method": "r²SCAN+rVV10", "program": "dft", "energy_above_hull_meV_per_atom": 49, "band_gap_eV": 2.48, "magnetic_order": "none"}, "notes_on_the_results": {"notes": ["At their nearest, the two edges' k-points lie 0.27 Å⁻¹ apart.", "The gap with spin–orbit coupling is HSE06's, less the 0.03 eV that the coupling takes from the gap in r²SCAN on this structure.", "The remaining notes are on the crystal's structure and ground state.", "The crystal's relaxation moved far from the starting structure."]}, "run_times": {"this_property": ["HSE06 single point with band energies (11 atoms, 36 k-points, bands at 5 k-points): 14 s on 16 vCPUs (AMD EPYC).", "r²SCAN single point, 2 runs (11 atoms): 16 s (36 k-points) and 38 s (144 k-points) on 4 vCPUs (Intel Xeon).", "r²SCAN single point with band energies (11 atoms, 36 k-points, bands at 78 k-points): 7 s on 16 vCPUs (AMD EPYC).", "r²SCAN single point with band energies, 2 runs (11 atoms, 36 k-points): 20 s (bands at 10 k-points) and 29 s (bands at 30 k-points) on 4 vCPUs (Intel Xeon).", "r²SCAN+SOC single point with band energies (11 atoms, 36 k-points, with a search for the band edges over many further k-points): 65 s on 16 vCPUs (Intel Xeon).", "Together these used 30 vCPU-minutes.", "Of these, the runs added for a study of the band edges with spin–orbit coupling (methods run: r²SCAN, r²SCAN+SOC) used 26 vCPU-minutes.", "A calculation may also rest on runs that weren't added for it."]}}